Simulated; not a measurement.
{"formula": "La3FeC4", "space_group": "C2/m", "property": "plasma frequency and Fermi velocity", "method": {"name": "r²SCAN", "program": "The DFT code and BoltzTraP2 26.3.1", "known_error": "In our tests on 28 metals, its plasma frequencies missed the measured ones by 13% in the median and were mostly too high, most of all in the magnets Fe and FeSn, at 1.7 and 2.6 times the measured."}, "notes": ["BoltzTraP2 interpolated the bands from 16850 irreducible k-points. The sums over the Fermi surface are at 300 K, without spin–orbit coupling. The plasma frequency is Drude's, unscreened. All electrons are taken to have one mean free path λ, which isn't calculated. Correlations that make electrons heavier are left out.", "These are the figures of the magnetic order that is given, and can change much with that order.", "The remaining notes are on the crystal's structure and ground state.", "r²SCAN puts the magnetic metals Cr, Fe and Co too low in energy beside many of their compounds, so one that has been made can seem unstable, most of all where that element is among its competing phases.", "r²SCAN can give a metal moments that are too large, or that the real one lacks, and can choose the wrong order."], "caution": "The crystal's structure or ground state is in some doubt; see the notes after the results.", "values": {"plasma_frequency_eV": 2.32, "rms_fermi_velocity_1e5_m_per_s": 3.34, "resistivity_times_mean_free_path_1e-16_ohm_m2": 33.5, "lowest_plasma_frequency_eV": 1.99, "highest_plasma_frequency_eV": 2.71, "resistivity_times_mean_free_path_along_best_axis_1e-16_ohm_m2": 26.2, "resistivity_times_mean_free_path_along_worst_axis_1e-16_ohm_m2": 42.9, "spin_polarisation_of_current_percent": -33}, "structure": {"cell": {"a": 16.426, "b": 3.794, "c": 4.501, "beta": 99.48}, "sites": [["La", "2a", 0, 0, 0], ["La", "4i", 0.1742, 0, 0.7122], ["Fe", "2d", 0, 0.5, 0.5], ["C", "4i", 0.3352, 0, 0.7753], ["C", "4i", 0.4049, 0, 0.6582]], "relaxed_in": "r²SCAN", "starting_structure": "a calculated one from the Open Quantum Materials Database"}, "ground_state": {"method": "r²SCAN", "program": "dft", "energy_above_hull_meV_per_atom": 38, "magnetic_order": "ferromagnetic", "kind_of_order_is_decided_in_this_method": false}, "notes_on_the_results": {"notes": ["The plasma frequency is 2.71 eV at 11° from a, 2.20 along b and 1.99 at 11° from the normal to the ab plane, with a root mean square of 2.32.", "The resistivity times λ is 26.2 × 10⁻¹⁶ Ω m² at 17° from a, 35.5 along b and 42.9 at 17° from the normal to the ab plane, with a harmonic mean of 33.5.", "The mean plasma frequency is 1.34 eV for the majority spin and 1.89 eV for the minority spin, which add in squares. In these sums the two spins have 0.12 and 0.20 states per eV and atom, with root-mean-square velocities of 3.16 and 3.45 × 10⁵ m/s. With one relaxation time, the current's spin polarisation is 33%, in favour of the minority spin.", "The remaining notes are on the crystal's structure and ground state.", "The crystal's relaxation began in space group P-1 with 8 atoms in the primitive cell, and ended within 0.03 Å of the higher symmetry of space group C2/m.", "The magnetic order is undecided, since the lowest states are too close to rank with confidence."]}, "run_times": {"this_property": ["r²SCAN single point with band energies, 28 runs (8 atoms, 864 k-points, spin-polarised): from 32 s (bands at 271 k-points) to 68 s (bands at 1,124 k-points) on 16 vCPUs (AMD EPYC), summing to 26 min.", "BoltzTraP2, band interpolation and Boltzmann transport, 3 runs (8 atoms, 8 bands): from 3 s (271 irreducible k-points) to 17 s (2,053 irreducible k-points) on 4 vCPUs (Intel Xeon), summing to 24 s.", "BoltzTraP2, band interpolation and Boltzmann transport, 2 runs (8 atoms, 8 bands): 2.3 min (5,826 irreducible k-points) and 15 min (16,850 irreducible k-points) on 32 vCPUs (AMD EPYC).", "Together these used 16 vCPU-hours."]}}